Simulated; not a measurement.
{"formula": "Cs2RbMo3F12", "space_group": "R-3m", "property": "orbital make-up of the electronic states", "method": {"name": "r²SCAN+U (U = 2.7 eV on Mo), with Löwdin's projections of the states", "program": "our DFT code", "known_error": "In our tests on eleven compounds of Cr to Ni, VASP's U, which acts on other orbitals than our DFT code's, gave the d states 1 to 9 points more of the valence edge, in one made the lowest empty state another band's, and moved the d states' centre up by up to 0.4 eV and the anion's p down by up to 0.6 in the five where those were compared, while another choice of orbitals often changes a share by 10 to 60% of itself."}, "notes": ["Our DFT code projects the states on free atoms' orbitals, made orthogonal by Löwdin's method, and our own script averages over energy, so counts and shares are approximate.", "A shell's centre is the mean energy of the middle 80% of its filled states, over all its element's atoms, and its marks are the means around their 10% and 90% points. Its count includes its share of the bonds, so a formally empty shell has one too.", "What a shell has below the lowest energy that is counted, as in the 2s bands of N, O and F, is left out, so its count can be short.", "Energies are from the valence-band top, and states are counted down to −12 eV, or −17 for Cs 5p and Rb 4p. A shell may have gaps between its marks, so its centre is a mean and needn't be a level. Weight in a distant band can pull a mark far out, and the centre too.", "The U lowers the filled states of the shell that it acts on and raises the empty ones, so these figures depend on its size.", "The shares of the highest filled and the lowest empty state are means over any states that are degenerate with them. Those within 0.3 eV can differ, since a flatter band nearby can outweigh that state.", "The rest of the states lies in shells that aren't named, such as most elements' outer s, or in no orbital, as between the atoms. Most metals' empty p shells aren't projected on, so their neighbours' counts and shares take in part of that weight.", "The empty d shell of Cs isn't projected on, so the other atoms' shares take in part of that weight.", "These states are calculated without spin–orbit coupling, which would split Cs 5p and Rb 4p.", "The remaining notes are on the crystal's structure and ground state.", "The gap in r²SCAN+U may be too narrow, but a U on Mo or W can also open a gap in a crystal that is really a metal.", "r²SCAN+U can choose the wrong magnetic order, or give one to a crystal that really has none."], "caution": "The crystal's structure or ground state is in some doubt; see the notes after the results.", "structure": {"cell": {"a": 7.82, "c": 19.324}, "sites": [["Cs", "6c", 0, 0, 0.3813], ["Rb", "3a", 0, 0, 0], ["Mo", "9d", 0.5, 0, 0.5], ["F", "18h", 0.1308, 0.8692, 0.1489], ["F", "18h", 0.1448, 0.8552, 0.7298]], "relaxed_in": "r²SCAN+U (U = 2.7 eV on Mo)", "starting_structure": "a calculated one from the Alexandria database"}, "values": {"filled_shells": {"Cs 5p": {"electrons_per_atom": 6.0, "centre_eV": -7.19, "lower_mark_eV": -7.4, "upper_mark_eV": -6.1}, "Rb 4p": {"electrons_per_atom": 6.0, "centre_eV": -9.31, "lower_mark_eV": -9.5, "upper_mark_eV": -9.0}, "Mo 4d": {"electrons_per_atom": 3.8, "centre_eV": -2.8, "lower_mark_eV": -6.6, "upper_mark_eV": -0.3}, "F 2p": {"electrons_per_atom": 5.7, "centre_eV": -4.5, "lower_mark_eV": -6.6, "upper_mark_eV": -2.9}}, "shares_within_0.3_eV_of_the_valence_band_top_percent": {"Mo 4d": 63, "F 2p": 34, "the rest": 3}, "shares_within_0.3_eV_of_the_conduction_band_bottom_percent": {"Mo 4d": 84, "F 2p": 6, "the rest": 11}, "shares_of_the_highest_filled_state_percent": {"Mo 4d": 62, "F 2p": 35, "the rest": 4}, "shares_of_the_lowest_empty_state_percent": {"Mo 4d": 80, "F 2p": 5, "the rest": 14}, "other_spins_edge_below_the_valence_band_top_eV": 0.26, "other_spins_edge_above_the_conduction_band_bottom_eV": 0.1, "top_and_bottom_have_opposite_spins": false}, "ground_state": {"method": "r²SCAN+U", "program": "our DFT code", "energy_above_hull_meV_per_atom": 8, "magnetic_order": "ferrimagnetic", "kind_of_order_is_decided_in_this_method": false}, "notes_on_the_results": {"notes": ["The highest energy at which Cs 5p holds most of the states is −7.08 eV, with no empty range between that and the next filled states. The highest energy at which Rb 4p holds most of the states is −9.23 eV, and the next band begins 1.70 eV above that.", "The remaining notes are on the crystal's structure and ground state.", "The magnetic order is undecided, since the lowest states are too close to rank with confidence.", "The gap depends on the order: in r²SCAN+U and on the same k-points, another state, with opposed spins and no net moment, has a gap that is 0.30 eV wider."]}, "run_times": {"this_property": ["Our DFT code, r²SCAN+U single point with density of states (18 atoms, 4×4×4 k-mesh, 9×9×9 k-mesh for the density of states, spin-polarised): 92 s on 16 vCPUs (Intel Xeon)."]}}